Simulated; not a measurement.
{"formula": "C8H9NO6", "space_group": "P-1", "property": "effective masses", "method": {"name": "r²SCAN+rVV10 without spin–orbit coupling or phonons, as the bare bands' conductivity masses, averaged over each edge's carriers at 300 K", "program": "The DFT code and BoltzTraP2 26.3.1"}, "notes": ["A carrier's mass is the harmonic mean over directions.", "The distance to the next band is the least at one k-point, among the states within 0.1 eV of the edge.", "Values are capped at 50 mₑ. A heavier mass is only rough, and the interpolation's noise can make it far too light.", "Coordinates of k are in the reciprocal axes of the conventional cell.", "The remaining notes are on the crystal's structure and ground state.", "In a crystal of molecules, the gap in r²SCAN+rVV10 was typically 35 to 45% narrower than by G₀W₀ in our tests."], "values": {"electron_mass_mₑ": 3.2, "electron_masses_by_direction_mₑ": {"at 7° from a": 1.3, "at 18° from the normal to the ac plane": 8.0, "at 5° from the normal to the ab plane": 37}, "electron_density_of_states_mass_mₑ": 4.1, "effective_density_of_conduction_states_at_300_K_per_cm3": 2e+20, "conduction_bottom_at": "zone-boundary point k = (0.5, 0, 0.5)", "distance_to_the_next_conduction_band_eV": 0.32, "hole_mass_mₑ": 5.2, "hole_masses_by_direction_mₑ": {"at 2° from [1−10]": 1.9, "at 13° from [110]": 34, "at 7° from the normal to the ab plane": "over 50"}, "hole_density_of_states_mass_mₑ": 6.8, "effective_density_of_valence_states_at_300_K_per_cm3": 4.5e+20, "valence_top_at": "zone-boundary point k = (0, 0.5, 0)", "distance_to_the_next_valence_band_eV": 0.53}, "structure": {"cell": {"a": 5.784, "b": 6.619, "c": 12.403, "alpha": 75.63, "beta": 80.53, "gamma": 68.13}, "sites": [["C", "2i", 0.0166, 0.2907, 0.359], ["C", "2i", 0.0348, 0.4801, 0.2816], ["C", "2i", 0.146, 0.2109, 0.453], ["C", "2i", 0.184, 0.766, 0.9588], ["C", "2i", 0.1855, 0.5817, 0.3019], ["C", "2i", 0.302, 0.3174, 0.4727], ["C", "2i", 0.4315, 0.964, 0.811], ["C", "2i", 0.4419, 0.7587, 0.9035], ["H", "2i", 0.0668, 0.4534, 0.7923], ["H", "2i", 0.1007, 0.7922, 0.6573], ["H", "2i", 0.1278, 0.2364, 0.0701], ["H", "2i", 0.1374, 0.0646, 0.5136], ["H", "2i", 0.2125, 0.7274, 0.2472], ["H", "2i", 0.3811, 0.0869, 0.6541], ["H", "2i", 0.4212, 0.5832, 0.4095], ["H", "2i", 0.4852, 0.1958, 0.9545], ["H", "2i", 0.5169, 0.6142, 0.864], ["O", "2i", 0.0368, 0.7642, 0.8893], ["O", "2i", 0.1309, 0.7701, 0.0571], ["O", "2i", 0.361, 0.9573, 0.7177], ["O", "2i", 0.3967, 0.2701, 0.0167], ["O", "2i", 0.429, 0.2565, 0.5572], ["O", "2i", 0.4942, 0.1121, 0.825], ["N", "2i", 0.3145, 0.4993, 0.394]], "relaxed_in": "r²SCAN+rVV10", "starting_structure": "a measured one from the Crystallography Open Database"}, "ground_state": {"method": "r²SCAN+rVV10", "program": "dft", "energy_above_hull_meV_per_atom": 171, "magnetic_order": "none"}, "notes_on_the_results": {"notes": ["Holes, whose edge lies at the zone-boundary point k = (0, 0.5, 0): 1.85 mₑ at 2° from [1−10], 34.3 at 13° from [110] and 85 at 7° from the normal to the ab plane, with a harmonic mean of 5.17. Their density-of-states mass, with all bands and valleys, is 6.84 mₑ. At the edge's own wavevector, the next band lies 0.84 eV lower. Among the states within 0.1 eV of the edge, that vertical distance falls to about 0.53 eV.", "The remaining notes are on the crystal's structure and ground state.", "Its volume ends 8% smaller than in the measured structure from which it began. The calculation leaves out thermal and zero-point expansion."], "on_the_method": {"known_error": "We have no test on crystals of molecules or on bands as narrow as its electrons' and holes', whose masses depend strongly on the functional, and whose real carriers often hop as small polarons."}}, "run_times": {"this_property": ["r²SCAN+rVV10 single point with band energies, 5 runs (48 atoms, 24 k-points): from 14 s (bands at 64 k-points) to 24 s (bands at 320 k-points) on 16 vCPUs (AMD EPYC), summing to 95 s.", "BoltzTraP2, band interpolation and Boltzmann transport (48 atoms, 4 bands, 582 irreducible k-points): 5 s on 4 vCPUs (AMD EPYC).", "Together these used 26 vCPU-minutes."]}}